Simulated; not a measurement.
{"formula": "Mo3Sb7", "space_group": "Im-3m", "property": "relaxed structure and ground state", "method": {"name": "r²SCAN", "program": "dft", "spin_orbit_shift_from": {"band gap": "r²SCAN+SOC", "formation energy": "r²SCAN+SOC"}, "in_general": "The crystal is relaxed with density functional theory in a plane-wave PAW code, using r²SCAN, a meta-GGA functional, with spin. DFT starts from a learned potential's guess (PET-MAD or PET-OMat) where that lies near the starting structure, and from the starting structure too where the guess goes far. A few collinear magnetic orders are tried wherever a moment survives, and the relaxation keeps the starting symmetry unless such an order lowers it. All this is at 0 K, for perfectly ordered crystals, without zero-point energy, spin–orbit coupling, a Hubbard U or long-range dispersion forces."}, "values": {"volume_Å3_per_atom": 22.26, "density_g_per_cm3": 8.51, "formation_energy_eV_per_atom": 0.001, "cohesive_energy_eV_per_atom": 3.47, "band_gap_eV": 0.0, "formation_energy_with_spin_orbit_eV_per_atom": 0.003, "band_gap_with_spin_orbit_eV": 0.0, "magnetic_order": "none"}, "structure": {"cell": {"a": 9.62}, "sites": [["Mo", "12e", 0.342, 0, 0], ["Sb", "12d", 0.25, 0, 0.5], ["Sb", "16f", 0.1607, 0.1607, 0.1607]], "relaxed_in": "r²SCAN", "starting_structure": "a calculated one from the Alexandria database", "before_relaxation": {"space_group": "Im-3m", "cell": {"a": 9.648}, "sites": [["Mo", "12e", 0.3409, 0, 0], ["Sb", "12d", 0.25, 0, 0.5], ["Sb", "16f", 0.1603, 0.1603, 0.1603]]}}, "notes_on_the_results": {"notes": ["Relaxed Mo₃Sb₇: space group Im-3m, 20 atoms in the primitive cell, 22.26 Å³ per atom, 8.51 g/cm³", "Neighbours: Mo has 8 Sb (4 at 2.80 and 4 at 2.85 Å) and 1 Mo at 3.04 Å. Sb1 has 4 Mo at 2.85 Å and 4 Sb at 3.40 Å. Sb2 has 3 Mo at 2.80 Å and 4 Sb (1 at 2.97 and 3 at 3.09 Å).", "Formation energy: 0.001 eV per atom, from bcc Mo (space group Im-3m) and rhombohedral Sb (space group R-3m).", "Magnetism: no moments. No lower state came from starting with parallel or opposed spins.", "Band gap (r²SCAN): none, so it is a metal. The density of states at the Fermi level, averaged over about 0.1 eV, is 0.90 per eV per atom.", "In r²SCAN it is a metal with spin–orbit coupling and without it. The coupling raises the density of states at the Fermi level by 0.07 per eV per atom, to 0.97.", "In r²SCAN the coupling raises the formation energy by 0.002 eV per atom, to 0.003."]}, "run_times": {"this_calculation": ["The learned potential PET-MAD, first guess at the structure, which DFT may not use (20 atoms): 14 s on 4 vCPUs (AMD EPYC).", "r²SCAN single point, 4 runs (20 atoms): from 8 s (5×5×5 k-mesh, light settings) to 21 s (3×3×3 k-mesh, spin-polarised) on 4 vCPUs (AMD EPYC), summing to 52 s.", "r²SCAN single point, 8 runs (spin-polarised, light settings): from 6 s (20 atoms, 5×5×5 k-mesh) to 65 s (40 atoms, 54 k-points) on 16 vCPUs, summing to 3.6 min.", "r²SCAN relaxation (20 atoms, 5×5×5 k-mesh, 5 steps): 6 s on 16 vCPUs (AMD EPYC).", "r²SCAN single point with band energies (20 atoms, 5×5×5 k-mesh, bands at 29 k-points): 9 s on 16 vCPUs (AMD EPYC).", "r²SCAN single point with density of states (20 atoms, 4×4×4 k-mesh, 8×8×8 k-mesh for the density of states): 7 s on 16 vCPUs (AMD EPYC).", "r²SCAN+SOC single point with density of states (20 atoms, 4×4×4 k-mesh, 8×8×8 k-mesh for the density of states): 29 s on 16 vCPUs (AMD EPYC).", "Together these used 76 vCPU-minutes."]}}